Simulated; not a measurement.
{"formula": "Ru2VSi", "space_group": "Fm-3m", "property": "relaxed structure and ground state", "method": {"name": "PBEsol", "program": "VASP 6.6.1", "in_general": "The crystal is relaxed with density functional theory in VASP, a plane-wave PAW code, using PBEsol, a GGA functional, with spin. DFT starts from a learned potential's guess (PET-MAD or PET-OMat) where that lies near the starting structure, and from the starting structure too where the guess goes far. A few collinear magnetic orders are tried wherever a moment survives, and the relaxation keeps the starting symmetry unless such an order lowers it. All this is at 0 K, for perfectly ordered crystals, without zero-point energy, spin–orbit coupling, a Hubbard U or long-range dispersion forces. VASP gives the energies, forces and stresses, and our own optimiser moves the atoms and the cell, with the stress corrected for the finite cutoff."}, "structure": {"cell": {"a": 5.872}, "sites": [["Ru", "8c", 0.25, 0.25, 0.25], ["V", "4a", 0, 0, 0], ["Si", "4b", 0.5, 0.5, 0.5]], "relaxed_in": "PBEsol", "starting_structure": "a calculated one from the Materials Project", "before_relaxation": {"space_group": "Fm-3m", "cell": {"a": 5.907}, "sites": [["Ru", "8c", 0.25, 0.25, 0.25], ["V", "4a", 0, 0, 0], ["Si", "4b", 0.5, 0.5, 0.5]]}}, "values": {"volume_Å3_per_atom": 12.65, "density_g_per_cm3": 9.22, "formation_energy_eV_per_atom": -0.591, "band_gap_eV": 0.0, "magnetic_order": "antiferromagnetic", "net_spin_moment_μB_per_formula_unit": 0.0, "largest_atomic_spin_moment_μB": 0.74}, "notes_on_the_results": {"notes": ["Relaxed Ru₂VSi: space group Fm-3m, 4 atoms in the primitive cell, 12.65 Å³ per atom, 9.22 g/cm³", "Neighbours: Ru has 4 Si at 2.54 Å, 4 V at 2.54 Å and 6 Ru at 2.94 Å. V has 8 Ru at 2.54 Å and 6 Si at 2.94 Å. Si has 8 Ru at 2.54 Å and 6 V at 2.94 Å.", "Formation energy: −0.591 eV per atom, from hcp Ru (space group P6_3/mmc), bcc V (space group Im-3m) and Si (space group Fd-3m).", "Magnetism: antiferromagnetic, with no net moment. Spins are opposed in 2/3 of the V–V pairs at 4.15 Å and in none at 5.87 Å. The spins form alternating (100) layers, 2.9 Å apart. The moments within atomic spheres, whose radii are about 0.4 of each atom's shortest bond and so grow with it, are V ±0.74 μB.", "This is the lowest state found from five collinear starts. On the structure relaxed from parallel spins, rougher runs with fewer k-points give the states these energies in meV per V, by the share of V–V pairs that are opposed: this order (2/3 at 4.15 Å and none at 5.87 Å), −14.0; half at 4.15 Å and all at 5.87 Å, −2.5; parallel, 0; 2/3 at 4.15 Å and 1/3 at 5.87 Å, +0.8. With each relaxed and with the full k-points, this state lies 12.8 meV per V below parallel spins. The list leaves out the state without moments, which lies at +31.", "Band gap (PBEsol): none, so it is a metal. The density of states at the Fermi level, averaged over about 0.1 eV, is 0.57 per eV per atom."]}, "run_times": {"this_calculation": ["The learned potential PET-OMat, first guess at the structure, which DFT may not use (4 atoms): 7 s on 4 vCPUs (Intel Xeon).", "VASP, PBEsol single point, 7 runs: from 13 s (4 atoms, 8×8×8 k-mesh, light settings) to 4.5 min (8 atoms, 1,372 k-points, spin-polarised) on 16 vCPUs, summing to 8.2 min.", "VASP, PBEsol single point (16 atoms, 128 k-points, spin-polarised, light settings): 2.5 min on 32 vCPUs (Intel Xeon).", "The learned potential PET-OMat, finite-difference Hessian to precondition DFT's relaxation, 3 runs: from 11 s (4 atoms) to 17 s (8 atoms) on 4 vCPUs (Intel Xeon), summing to 42 s.", "VASP, PBEsol relaxation, 4 runs (spin-polarised): from 54 s (4 atoms, 7×7×7 k-mesh, 3 steps) to 9.2 min (8 atoms, 1,372 k-points, 4 steps) on 16 vCPUs, summing to 15 min.", "VASP, PBEsol single point with band energies (8 atoms, 1,372 k-points, bands at 123 k-points, spin-polarised): 5.2 min on 16 vCPUs (Intel Xeon).", "Together these used 8.8 vCPU-hours."]}}